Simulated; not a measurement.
{"formula": "Tl4SnSe4", "space_group": "P2_1/c", "property": "relaxed structure and formation energy", "method": {"name": "r²SCAN+rVV10", "program": "our DFT code"}, "notes": ["A learned potential took the relaxation's first steps, and DFT finished it. No distortion of lower symmetry was looked for, except any that an order of spins or orbitals brings, so the crystal may be unstable against one.", "The values with spin–orbit coupling rest on a further run, with no atom moved. All the others leave it out. In our tests on six compounds, our DFT code and VASP differed by 0.01 eV per atom on average in the coupling's effect on the formation energy.", "The hull is built from a list of measured and predicted phases of these elements, in the same method. Most of those were relaxed by a learned potential and then loosely by DFT, which in a few left the potential's cell as it was.", "Without spin–orbit coupling, which lowers free atoms of Tl, Pb, Bi and Po, the cohesive energy is too high.", "A label such as Tl1 counts that element's sites, in the structure's order.", "The formation energy is relative to hcp Tl, grey Sn and trigonal Se.", "The gap in r²SCAN+rVV10 is typically 20 to 30% too narrow, by our tests."], "caution": "Some of these results are doubtful; see the notes after them.", "values": {"formation_energy_eV_per_atom": -0.487, "energy_above_hull_meV_per_atom": 0, "cohesive_energy_eV_per_atom": 3.12, "band_gap_eV": 1.35, "gap_is_direct": false, "least_direct_gap_eV": 1.39, "density_g_per_cm3": 7.54, "volume_Å3_per_atom": 30.63, "magnetic_order": "none", "formation_energy_with_spin_orbit_eV_per_atom": -0.428, "band_gap_with_spin_orbit_eV": 1.27, "least_direct_gap_with_spin_orbit_eV": 1.32, "dimensions_of_bonding": 3, "is_polar": false, "nearest_neighbours_Å": {"Sn–Se": 2.54, "Tl–Se": 3.05}, "neighbours": {"Tl1": "5 Se (3 at 3.14 to 3.19 and 2 at 3.58 to 3.66 Å) and 2 Tl at 3.44 and 3.47 Å [1 more Se at 3.78 Å]", "Tl2": "5 Se at 3.15 to 3.60 Å and 2 Tl at 3.44 and 3.73 Å [2 more Se at 3.90 to 4.01 Å]", "Tl3": "5 Se at 3.05 to 3.48 Å and 2 Tl at 3.47 and 3.60 Å [1 more Se at 3.68 Å]", "Tl4": "6 Se at 3.14 to 3.51 Å and 2 Tl at 3.60 and 3.73 Å [TlSe₆ octahedron, uneven bonds, angles 74 to 112°]", "Sn": "4 Se (3 at 2.54 and 1 at 2.55 Å) [SnSe₄ tetrahedron, angles 106 to 112°]", "Se1": "1 Sn at 2.55 Å and 4 Tl at 3.14 to 3.23 Å", "Se2": "1 Sn at 2.54 Å and 5 Tl at 3.11 to 3.58 Å", "Se3 and Se4": "1 Sn at 2.54 Å and 6 Tl at 3.05 to 3.66 Å"}, "shortest_distances_of_other_pairs_Å": {"Tl–Sn": 3.86}, "lowest_mixture_of_other_formulas": [{"formula": "Tl2SnSe3", "space_group": "Pnma", "share_of_atoms": 0.667, "formation_energy_eV_per_atom": -0.482, "structure_is_from": "the Materials Project"}, {"formula": "Tl2Se", "space_group": "P3", "share_of_atoms": 0.333, "formation_energy_eV_per_atom": -0.424, "structure_is_by_analogy": true}], "energy_above_that_mixture_meV_per_atom": -24}, "measured": ["Measured: band gap 1.5 eV.", "Measured: density 7.56 g/cm³ (monoclinic, calculated from X-ray cell, X-ray density)."], "structure": {"cell": {"a": 8.476, "b": 8.413, "c": 15.85, "beta": 102.65}, "sites": [["Tl", "4e", 0.0332, 0.0235, 0.1227], ["Tl", "4e", 0.2051, 0.1042, 0.6344], ["Tl", "4e", 0.3902, 0.6728, 0.6154], ["Tl", "4e", 0.3995, 0.7013, 0.3658], ["Sn", "4e", 0.2035, 0.1156, 0.3784], ["Se", "4e", 0.0672, 0.6885, 0.2195], ["Se", "4e", 0.1736, 0.6263, 0.97], ["Se", "4e", 0.297, 0.1401, 0.9693], ["Se", "4e", 0.4094, 0.056, 0.2876]], "relaxed_in": "r²SCAN+rVV10", "before_relaxation": {"source": "a calculated one from the Materials Cloud three-dimensional crystals database, as copied in the data set Massive Atomic Diversity", "space_group": "P2_1/c", "cell": {"a": 8.343, "b": 8.3, "c": 15.716, "beta": 102.34}, "sites": [["Tl", "4e", 0.0343, 0.029, 0.1235], ["Tl", "4e", 0.2083, 0.1031, 0.6333], ["Tl", "4e", 0.3893, 0.6713, 0.6155], ["Tl", "4e", 0.4012, 0.7024, 0.3669], ["Sn", "4e", 0.2011, 0.1178, 0.378], ["Se", "4e", 0.0749, 0.6916, 0.2201], ["Se", "4e", 0.1718, 0.629, 0.9709], ["Se", "4e", 0.2948, 0.1336, 0.9706], ["Se", "4e", 0.4112, 0.0583, 0.2851]]}}, "notes_on_the_results": {"notes": ["Through its 5 to 6 Se, each Tl shares faces with 0 to 3 Tl, edges with 2 to 5 Tl and 1 to 2 Sn, and corners with 8 to 13 Tl (Tl–Se–Tl 59 to 161°) and 1 to 4 Sn. Through its 4 Se, Sn shares edges with 6 Tl, and corners with 9 Tl.", "Learned potentials relaxed some other structures of this formula and put them higher, and DFT didn't calculate them, so one may still be lower. The nearest is in space group C2/m, and is estimated to lie about 20 meV per atom higher.", "The relaxed crystal is itself among the listed phases, one built by analogy with a form of Tl₄TiSe₄.", "No moments survive from a start with parallel spins.", "The band gap is indirect, from a point near k = (0.23, 0.23, −0.03) to a point near k = (0.09, 0, −0.15). At their nearest, the two edges' k-points lie 0.21 Å⁻¹ apart. The least direct gap lies at Γ. Here k is in the reciprocal axes of the conventional cell."], "on_the_method": {"known_error": "On compounds with a large volume per atom in our tests, it missed measured formation enthalpies by 0.06 eV per atom and volumes by 1.7% on average. Its competing phases and elements may have used any of our builds. Put on one zero, their energies agreed within 0.13 meV per atom in nine of ten, but about one magnetic run in fifty ended in another state."}}, "run_times": {"relaxation_and_ground_state": ["The learned potential PET-MAD, first guess at the structure, which DFT may not use (36 atoms): 17 s on 4 vCPUs (AMD EPYC).", "Our DFT code, r²SCAN+rVV10 single point, 2 runs (36 atoms): 9 s (9 k-points) and 25 s (12 k-points, spin-polarised) on 16 vCPUs (AMD EPYC).", "Our DFT code, r²SCAN+rVV10 relaxation, 2 runs (36 atoms): 23 s (40 k-points, 2 steps) and 38 s (12 k-points, 7 steps) on 16 vCPUs (AMD EPYC).", "Our DFT code, r²SCAN+rVV10 single point with band energies, 3 runs (36 atoms, 12 k-points): from 29 s (bands at 30 k-points) to 47 s (bands at 48 k-points) on 16 vCPUs (AMD EPYC), summing to 2.0 min.", "Our DFT code, r²SCAN+rVV10+SOC single point with band energies (36 atoms, 9 k-points, bands at 14 k-points): 61 s on 16 vCPUs (AMD EPYC).", "Together these used 74 vCPU-minutes."]}}